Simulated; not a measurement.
{"formula": "BaNi6B4", "space_group": "P-3m1", "property": "optical response and colour of a metal", "method": {"name": "r²SCAN", "program": "dft", "known_error": "In our tests on 21 metals, its reflectance near 633 nm missed the measured one by 4 percentage points in the median, but by 19 to 28 in copper, TiN and AuAl₂, and in an earlier test by 38 in VN."}, "notes": ["The spectrum is that of independent particles, without local fields or spin–orbit coupling. The free electrons' damping isn't calculated, but taken as 0.1 eV. The transitions between bands are smeared by 0.1 eV, and their lifetimes, which would smooth peaks and dips, are left out.", "A reflectance is a flat surface's at normal incidence, and the colour is that of its mirror reflection in daylight. They and ε are means over polarisations. The film is free-standing and has that mean ε, and the sunlight is AM1.5G. The sphere is far smaller than the wavelength, and a value for a range is a mean over photon energy.", "The lowest plasmon is taken as the first energy at which ε₁ rises through zero with an ε₂ under 2, or under 5 if that zero is sharp. The strongest peak of energy loss can lie far higher. Over 8 eV ε₁ often grazes zero, so the plasmon can be many eV wide, and another zero could have counted. Its energy hasn't been tested against measurement."], "values": {"unscreened_plasma_energy_of_free_electrons_eV": 3.17, "least_unscreened_plasma_energy_over_polarisations_eV": 3.01, "polarisation_of_plasmon_and_onset": "along c", "lowest_plasmon_eV": 9.82, "interband_onset_eV": null, "reflectance_percent": {"450 nm": 40, "550 nm": 47, "633 nm": 48, "650 nm": 48}, "permittivity_at_633_nm": {"ε1": 0.81, "ε2": 14}, "interband_ε2": {"0.5 eV": 28, "0.75 eV": 31, "1 eV": 29, "1.25 eV": 27, "1.5 eV": 19, "2 eV": 13, "3 eV": 10, "5 eV": 5.2}, "colour_CIELAB": {"L*": 74, "a*": -1, "b*": 6, "C*": 6}, "sunlight_absorbed_by_an_opaque_piece_percent": 48, "daylight_through_a_10_nm_film_percent": 34, "width_of_hyperbolic_range_eV": 0.0, "absorption_of_a_small_sphere_in_water_um2_per_um3": {"400 to 700 nm": 20, "700 to 1350 nm": 7.0}, "mean_interband_ε2_from_800_to_2500_nm": 27}, "structure": {"cell": {"a": 5.73, "c": 4.761}, "sites": [["Ba", "1a", 0, 0, 0], ["Ni", "6i", 0.4767, 0.5233, 0.2536], ["B", "2d", "1/3", "2/3", 0.5708], ["B", "2d", "1/3", "2/3", 0.932]], "relaxed_in": "r²SCAN", "starting_structure": "a guess, made by putting other elements into another crystal's structure, and relaxing or resizing it with learned potentials"}, "ground_state": {"method": "r²SCAN", "program": "dft", "energy_above_hull_meV_per_atom": 59, "magnetic_order": "none"}, "notes_on_the_results": {"notes": ["The free electrons' plasma energy is 3.17 eV (3.0 across c and 3.5 along c). The plasmon is given for light polarised along c, where the crystal conducts best. That polarisation's ε₁ first rises through zero at 1.27 eV, but with an ε₂ of 16 that is too damped to count as a plasmon. The lowest zero that is sharp, or has little loss, is the plasmon at 9.82 eV.", "Up to 8 eV, the mean ε₂ of the transitions between bands has a local peak of 6.6 at 6.2 eV. For light polarised along c, the ε₂ of the transitions between bands is already over 1 at 0.3 eV, the lowest energy that is looked at, so no onset is given. A clear window, in which it stays under 1 just above the plasmon, is looked for only where the plasmon lies under 5 eV.", "At 633 nm, by axis, ε is −2.3 + 14i across c and 7.0 + 12i along c. Depending on the polarisation, it reflects 52% across c and 40% along c, a contrast of 12 points.", "Between 0.5 and 5 eV, a small sphere of it in water absorbs with its most prominent peak at 4.96 eV, where its cross-section for each volume is 76 μm² per μm³ and ε is −1.1 + 4.9i for the polarisation that absorbs most. The sphere's plasmon needs ε₁ near −3.5 and a small ε₂.", "From 1.27 eV to 2.74 eV, ε₁ is negative for one polarisation and positive for another, and that is the widest of several such stretches. But to count as hyperbolic it has to be larger in size than ε₂ in both, and no such range is 0.05 eV wide. Within that stretch it comes nearest at 1.65 eV, where ε is −4.5 + 18i across c and 2.7 + 11i along c."]}, "run_times": {"this_property": ["r²SCAN single point with independent-particle optics (11 atoms, 576 k-points, 145 bands, k·p interpolation between the k-points): 2.2 min on 4 vCPUs (AMD EPYC)."]}}